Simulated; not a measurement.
{"formula": "YMgAlSe4", "space_group": "Imma", "property": "point defect", "of": {"defect": "F on Se's site", "site": ["Se", "8h", 0, 0.0065, 0.7524]}, "method": {"name": "r²SCAN+rVV10 supercell at one k-point, searched from several starting structures in PBEsol, corrected for its size, and set against HSE06's band edges", "program": "VASP 6.6.1, with our DFT code for the band edges and the permittivity, and pydefect 0.10.1 for the correction"}, "notes": ["Charges from +1 to −1 were calculated, in a supercell of 56 atoms whose images lie 11.1 Å apart. There, at one mean-value k-point, away from Γ, VASP relaxed eleven defect structures with PBEsol, and then, with r²SCAN+rVV10, the best at each charge that the defect held. A relaxation stops, often at its first step in the second functional, once it is predicted to gain under 4 meV more in the first or 8 meV in the second, and that gain is counted. One that runs out of steps may have up to 50 meV left. The size correction (after Kumagai and Oba) uses a static permittivity of 11.8 to 13.5 by axis. Of two sites it is on the one that is lowest at a charge of +1, by 0.23 eV in PBEsol. Its other charges were started only there, and on another site its levels may differ.", "Only the nearest neighbours are listed, so longer bonds may be left out."], "caution": "Some of these results are doubtful; see the notes after them.", "structure": {"cell": {"a": 7.867, "b": 7.874, "c": 11.121}, "sites": [["Y", "4c", 0.25, 0.25, 0.25], ["Mg", "4a", 0, 0, 0], ["Al", "4e", 0, 0.25, 0.619], ["Se", "8h", 0, 0.0065, 0.7524], ["Se", "8i", 0.2408, 0.25, 0.9963]], "relaxed_in": "r²SCAN+rVV10", "starting_structure": "a calculated one from the Alexandria database"}, "values": {"host_band_gap_eV": 1.4, "stable_charges": [1, 0], "transition_levels": [{"charges": "+1/0", "above_valence_band_eV": 1.37, "below_conduction_band_eV": 0.02, "kind": "shallow donor"}], "formation_energy_with_fermi_level_at_valence_band_top_eV": {"+1": -0.53, "0": 0.85}, "formation_energy_with_fermi_level_in_mid_gap_eV": 0.17, "growth_for_these_energies": {"favours_the_defect": "most", "chemical_potentials_from_elements_at_0_K_eV": {"F": -5.21, "Se": -1.71}, "in_equilibrium_with": ["the phases into which the crystal would decompose, in its place", "elemental Al", "solid MgSe from the Materials Project", "solid MgAl₂Se₄ (structure by analogy)", "solid AlF₃ from the Materials Project"]}}, "ground_state": {"method": "r²SCAN+rVV10", "program": "our DFT code", "energy_above_hull_meV_per_atom": 58, "magnetic_order": "none"}, "notes_on_the_results": {"notes": ["Aligned by the mean electrostatic potential, HSE06's valence-band top lies 0.32 eV below r²SCAN+rVV10's, and its conduction-band bottom 0.05 eV above r²SCAN+rVV10's, whose gap is 1.03 eV with the supercell's settings. Unless it is said below, a deep level stays put while those edges move, so its depth changes by that edge's shift.", "The level (+1/0) is shallow: no deeper state of its electron was found by a search that began in PBEsol, and a hydrogen-like model with a calculated band mass of 0.26 free-electron masses binds it by roughly 0.023 eV.", "At a charge of +1, it has 1 Mg at 2.15 Å and 2 Y at 2.29 Å, where Se had 1 Al at 2.42 Å, 1 Mg at 2.75 Å and 2 Y at 2.82 Å (of which 1 Al is now 4.63 Å away), and lies 1.1 Å off the site, and one Al atom has moved 1.1 Å away from the defect's site.", "These energies put the crystal 58 meV per atom above its competing phases of other formulas, so it is taken as level with them, which narrows the chemical potentials' range or fixes them.", "At a charge of −1 the extra electrons spread widely from each of the search's usual starting structures that settled in PBEsol, whose conduction band lies too low. So four distorted starting structures were relaxed again at a k-point where that band lies 0.71 eV higher. The lowest structure that kept those electrons localised gave no such state back at the usual k-point, with its atoms held. A DX centre isn't ruled out.", "F₂ is taken as no richer than at 1000 K and 1 bar, and all else is at 0 K. With the Fermi level less than 0.53 eV above the valence-band top its energy is below zero, so it would form until it had pushed the Fermi level back. No growth is in equilibrium with so unstable a crystal. Its own atoms' chemical potentials are on average 0.06 eV higher than those that are used, and one element's may be many times that, which would shift the formation energies, but not the levels.", "The remaining notes are on the crystal's structure and ground state.", "At its size, the gap in r²SCAN+rVV10 is typically 20 to 40% too narrow, by our tests, and can be under half the real one."], "on_the_method": {"known_error": "Twenty donors' levels were 0.15 eV from measured ones on average, but the seven deeper than 0.1 eV were 0.4 off and the worst 1.4; formation energies were 0.5 eV off for Schottky and Frenkel pairs, nearly all in halides, and a like calculation of neutral oxygen vacancies was 0.8 eV off."}}, "run_times": {"this_property": ["Our DFT code, r²SCAN single point, 2 runs (14 atoms): 8 s (3×3×3 k-mesh) and 18 s (5×5×5 k-mesh) on 4 vCPUs (AMD EPYC).", "Our DFT code, r²SCAN single point with band energies (14 atoms, 3×3×3 k-mesh, bands at 47 k-points): 10 s on 16 vCPUs (AMD EPYC).", "Our DFT code, r²SCAN single point with band energies, 2 runs (14 atoms): 11 s (3×3×3 k-mesh, bands at 5 k-points) and 13 s (4×4×4 k-mesh, bands at 4 k-points) on 4 vCPUs.", "Our DFT code, HSE06 single point (14 atoms, 48 k-points): 2.2 min on 16 vCPUs (Intel Xeon).", "Our DFT code, r²SCAN DFPT Γ-point phonons, permittivity and Born charges with their ground state (14 atoms, 72 k-points, further k-points of its own for the field's response): 60 s on 16 vCPUs (AMD EPYC).", "pydefect, finite-size charge corrections, 11 runs: 2 to 3 s each on 4 vCPUs (Intel Xeon), summing to 26 s.", "Its runs, timed or not, include those on the perfect crystal, and any on an element, but not those behind its hull of competing phases."]}}